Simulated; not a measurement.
{"formula": "Zr4RhGa", "space_group": "I422", "property": "plasma frequency and Fermi velocity", "method": {"name": "r²SCAN", "program": "The DFT code and BoltzTraP2 26.3.1", "known_error": "In our tests on 28 metals, its plasma frequencies missed the measured ones by 13% in the median and were mostly too high, most of all in the magnets Fe and FeSn, at 1.7 and 2.6 times the measured."}, "notes": ["BoltzTraP2 interpolated the bands from 163 irreducible k-points. The sums over the Fermi surface are at 300 K, without spin–orbit coupling. The plasma frequency is Drude's, unscreened. All electrons are taken to have one mean free path λ, which isn't calculated. Correlations that make electrons heavier are left out."], "structure": {"cell": {"a": 6.68, "c": 5.355}, "sites": [["Zr", "8j", 0.341, 0.841, 0.25], ["Rh", "2a", 0, 0, 0], ["Ga", "2b", 0, 0, 0.5]], "relaxed_in": "r²SCAN", "starting_structure": "a calculated one from the Alexandria database"}, "values": {"plasma_frequency_eV": 3.09, "rms_fermi_velocity_1e5_m_per_s": 3.29, "resistivity_times_mean_free_path_1e-16_ohm_m2": 17.9, "lowest_plasma_frequency_eV": 2.24, "highest_plasma_frequency_eV": 4.31, "resistivity_times_mean_free_path_along_best_axis_1e-16_ohm_m2": 9.88, "resistivity_times_mean_free_path_along_worst_axis_1e-16_ohm_m2": 30.2}, "ground_state": {"method": "r²SCAN", "program": "dft", "energy_above_hull_meV_per_atom": 12, "magnetic_order": "none"}, "notes_on_the_results": {"notes": ["The plasma frequency is 2.24 eV in the ab plane and 4.31 along c, with a root mean square of 3.09. On their own k-mesh, these sums have 0.67 states per eV and atom at the Fermi level.", "The resistivity times λ is 30.2 × 10⁻¹⁶ Ω m² in the ab plane and 9.88 along c, with a harmonic mean of 17.9."]}, "run_times": {"this_property": ["r²SCAN single point with band energies, 2 runs (6 atoms, 360 k-points): 15 s (bands at 75 k-points) and 20 s (bands at 163 k-points) on 4 vCPUs (AMD EPYC).", "r²SCAN single point with band energies (6 atoms, 360 k-points, bands at 320 k-points): 11 s on 16 vCPUs (AMD EPYC).", "BoltzTraP2, band interpolation and Boltzmann transport, 2 runs (6 atoms, 6 bands): 4 s (75 irreducible k-points) and 4 s (163 irreducible k-points) on 4 vCPUs (AMD EPYC).", "Together these used 5.8 vCPU-minutes."]}}